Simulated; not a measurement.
{"formula": "Zr3Rh2Au3", "space_group": "P-62m", "property": "Bader charges", "method": {"name": "r²SCAN, with Bader's analysis of the density", "program": "our DFT code", "known_error": "In our tests on over 100 crystals, our DFT code's and VASP's mean charges of an element differed by 0.01 e in the median, and by about 0.3 e at most, in perchlorates, where our DFT code's match a calculation with all the electrons."}, "notes": ["A Bader charge is not an oxidation state: in a salt it's usually smaller, and in an alloy it also counts how the atoms share the space.", "Our own script averages the atoms' charges, and gives any maximum of the density on a bond between two like atoms of a non-metal or metalloid to those atoms.", "Electrons between the atoms, as in an electride, count as an atom's unless the density has a maximum there.", "The values leave out spin–orbit coupling."], "structure": {"cell": {"a": 7.204, "c": 3.279}, "sites": [["Zr", "3f", 0.4123, 0, 0], ["Rh", "2d", "1/3", "2/3", 0.5], ["Au", "3g", 0.7705, 0, 0.5]], "relaxed_in": "r²SCAN", "starting_structure": "a calculated one from the Alexandria database"}, "values": {"mean_charges_e": {"Zr": 1.74, "Rh": -1.29, "Au": -0.88}, "mean_basin_volumes_Å3": {"Zr": 13.3, "Rh": 19.6, "Au": 22.8}}, "ground_state": {"method": "r²SCAN", "program": "our DFT code", "energy_above_hull_meV_per_atom": 8, "magnetic_order": "none"}, "run_times": {"this_property": ["Our DFT code, r²SCAN single point with Bader charges (8 atoms, 735 k-points): 27 s on 4 vCPUs (AMD EPYC)."]}}